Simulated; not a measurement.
{"material": "amorphous Hf₀.₇Al₀.₃O₁.₈₅ on monolayer MoS₂", "family": "amorphous insulators on monolayer channels", "design": {"channel": "MoS2", "host": "Hf", "guest": "Al", "share": 0.3, "nitrogen": 0}, "what": "one periodic stack of amorphous Hf₀.₇Al₀.₃O₁.₈₅ and monolayer MoS₂, with two interfaces", "formula": "Al12Hf28Mo12H8O78S24", "method": "A stack is periodic, with one perfect trigonal prismatic sheet of 12 formula units between the two faces of a film of the insulator. The film was melted and quenched alone by the learned potential PET-MAD, with every mass set to 25 u, and four hydrogens on each face, which extra anions balance (two H₂O in an oxide). Restraints kept it within 21 Å, the anions apart, and each hydrogen on an anion near its face. That potential, with D3's dispersion, laid the sheet on the film and set the stack's height. Then r²SCAN+rVV10 relaxed its atoms for up to about eight steps at Γ, and r²SCAN at one other k-point lined up the sheet and the film's middle by the potentials at their atoms. The insulator's edges are medians over 6 cells of the glass alone, which PET-MAD quenched and r²SCAN relaxed. They are from PBE0 with 1/ε∞ of exact exchange, in one snapshot of PET-MAD's zero-point and 300 K vibrations. The sheet is cut from the 2H crystal, as r²SCAN+rVV10 relaxes that. Its edges are the free sheet's in HSE06, each moved as spin–orbit coupling moves r²SCAN's. The code is our DFT code, but for the crystal, the spin–orbit shifts and the glass's ε∞, which are VASP's.", "check_against_measurements": {"summary": "This method failed its check, against 20 barriers for holes by photoemission on MoS₂ and WS₂ of one or more layers. A change of insulator was 1.31 eV off (root mean square), where 0.5 was allowed and predicting no change gives 1.28. The values were 1.0 eV off, and the worst, one each of TiO₂ and ZnO, 2.5 eV. Three changes of channel on silica were 0.95 eV off, against 0.57. Six conduction edges by internal photoemission were from 0.4 eV too low to 1.4 eV too high. These figures are from before hydrogen was tethered to the anions in the melt. The channel's gap, which the barrier for electrons subtracts, is unchecked, as are the density, the permittivity and the bonds.", "properties": {}}, "caveats": ["The barriers rest on the dipoles of the film's faces, which the potential and the assumed amount of hydrogen set, and the standard errors leave that out. The potential feels no long-range field, and nothing keeps a film unpolarised. So a stack's barriers are for the film's middle, between faces whose own can differ by 2 eV. An insulator that is grown on a sheet may meet it quite differently, and its screening of the sheet's gap isn't included.", "A stack has a gap if r²SCAN gives it over 0.3 eV at its one k-point. The others are averaged in, and the mean is unsound if they are the majority.", "By our own rule, a cell is partly crystallised if its cations' strongest Bragg peak is over half a perfect crystal's. Glassy ones have 0.15 to 0.4 of it, and some lie between.", "The hybrid's gaps of these glasses can miss those of real films by about 2 eV either way. Silica's is 9.9 eV against a measured 8.9 (Afanas'ev and Stesmans, 2000).", "The quick quench leaves defects in some films, such as molecules of water, or silicon with under four anions."], "against_photoemission": "This very pair wasn't compared. In the check's Hf₀.₆₄Al₀.₃₆O₁.₈₂ on multilayer MoS₂, the barrier for holes is 0.34 eV below one group's measured value. This design may miss by another amount.", "this_stack": {"electron_barrier_ev": 2.274, "hole_barrier_ev": 2.015, "r2scan_gap_at_one_k_point_ev": 2.147}, "mean_of_all_stacks": {"electron_barrier_ev": 2.3, "hole_barrier_ev": 1.988, "percent_with_a_gap": 100.0}, "partly_crystallised": false, "strongest_bragg_peak_of_the_cations": 0.218, "closest_pair_across_without_hydrogen": {"atoms": "S–O", "angstrom": 3.17}, "hydrogens_on_no_anion": 0, "oxygens_with_two_or_more_hydrogens": 1, "quench_ps": 13.8, "structure_from_learned_potential": {"lattice_angstrom": [[11.0, 0.0, 0.0], [-5.5, 9.526, 0.0], [0.0, 0.0, 25.376]], "sites_fractional": [["Mo", 0.1765, 0.6819, 0.0552], ["S", 0.8441, 0.3493, 0.9935], ["S", 0.8426, 0.3478, 0.1159], ["Mo", 0.3424, 0.0137, 0.055], ["S", 0.0099, 0.6813, 0.994], ["S", 0.0096, 0.6814, 0.1164], ["Mo", 0.1768, 0.1808, 0.055], ["S", 0.8432, 0.8465, 0.9936], ["S", 0.8428, 0.8484, 0.1159], ["Mo", 0.3435, 0.5141, 0.0554], ["S", 0.0112, 0.1821, 0.9935], ["S", 0.0096, 0.1809, 0.1159], ["Mo", 0.5093, 0.8475, 0.0546], ["S", 0.1773, 0.5159, 0.9944], ["S", 0.1764, 0.5148, 0.1164], ["Mo", 0.5095, 0.3474, 0.0551], ["S", 0.1761, 0.0139, 0.9939], ["S", 0.1764, 0.0142, 0.1163], ["Mo", 0.6762, 0.6805, 0.0551], ["S", 0.3432, 0.3477, 0.994], ["S", 0.3431, 0.3472, 0.1165], ["Mo", 0.8439, 0.0146, 0.0541], ["S", 0.5096, 0.6802, 0.9938], ["S", 0.5101, 0.6819, 0.1163], ["Mo", 0.6764, 0.1819, 0.054], ["S", 0.3422, 0.8476, 0.9937], ["S", 0.3436, 0.8483, 0.1163], ["Mo", 0.843, 0.5149, 0.055], ["S", 0.5082, 0.1808, 0.9935], ["S", 0.5098, 0.1806, 0.116], ["Mo", 0.0098, 0.8475, 0.0551], ["S", 0.6761, 0.5141, 0.994], ["S", 0.676, 0.5142, 0.1162], ["Mo", 0.01, 0.348, 0.0549], ["S", 0.6762, 0.0142, 0.9928], ["S", 0.6779, 0.0167, 0.1145], ["O", 0.5266, 0.1891, 0.3725], ["O", 0.1165, 0.0383, 0.6978], ["O", 0.5098, 0.7299, 0.4318], ["Hf", 0.8328, 0.2063, 0.4561], ["O", 0.8111, 0.0344, 0.4958], ["Hf", 0.1864, 0.7661, 0.5603], ["O", 0.2468, 0.7462, 0.8568], ["Al", 0.403, 0.6613, 0.4883], ["Hf", 0.4232, 0.6639, 0.3628], ["O", 0.6831, 0.07, 0.8162], ["O", 0.4168, 0.0018, 0.7837], ["Hf", 0.9339, 0.1142, 0.562], ["O", 0.666, 0.0443, 0.4068], ["O", 0.1171, 0.6796, 0.7012], ["O", 0.3601, 0.2412, 0.5726], ["Hf", 0.9153, 0.8128, 0.5854], ["Hf", 0.3002, 0.0871, 0.7494], ["Al", 0.526, 0.0727, 0.4215], ["Hf", 0.7352, 0.2924, 0.3365], ["Al", 0.6057, 0.1419, 0.7637], ["O", 0.554, 0.1664, 0.6214], ["O", 0.7875, 0.8377, 0.3998], ["Hf", 0.7616, 0.9819, 0.6916], ["Hf", 0.1138, 0.4494, 0.5189], ["O", 0.8557, 0.6234, 0.7259], ["Hf", 0.9533, 0.8181, 0.3434], ["O", 0.9971, 0.5485, 0.4768], ["O", 0.1143, 0.9755, 0.397], ["Al", 0.2102, 0.5705, 0.8373], ["O", 0.7725, 0.3061, 0.7663], ["O", 0.9248, 0.1402, 0.3966], ["O", 0.6422, 0.789, 0.723], ["O", 0.2683, 0.2805, 0.6557], ["O", 0.7968, 0.6819, 0.2966], ["O", 0.5907, 0.1276, 0.4861], ["O", 0.6185, 0.9268, 0.6258], ["O", 0.0358, 0.3654, 0.4447], ["O", 0.6249, 0.0514, 0.7085], ["O", 0.3472, 0.9502, 0.4063], ["O", 0.2967, 0.1814, 0.3258], ["Al", 0.613, 0.4744, 0.5027], ["O", 0.3246, 0.7604, 0.6139], ["Hf", 0.9506, 0.703, 0.4693], ["O", 0.9339, 0.4301, 0.3249], ["O", 0.1662, 0.4244, 0.8724], ["O", 0.0852, 0.561, 0.7904], ["O", 0.9279, 0.1324, 0.6428], ["Hf", 0.2657, 0.7813, 0.7692], ["O", 0.2281, 0.6174, 0.3746], ["O", 0.5353, 0.5407, 0.7458], ["O", 0.1243, 0.3219, 0.3173], ["O", 0.2592, 0.268, 0.4151], ["O", 0.58, 0.9036, 0.2141], ["O", 0.4791, 0.4741, 0.539], ["O", 0.4552, 0.5104, 0.3481], ["Al", 0.6044, 0.298, 0.6704], ["Hf", 0.4905, 0.1656, 0.5433], ["Al", 0.4604, 0.6641, 0.7408], ["O", 0.3657, 0.6651, 0.7978], ["O", 0.119, 0.8601, 0.303], ["Hf", 0.0269, 0.8092, 0.7024], ["O", 0.5171, 0.229, 0.7318], ["O", 0.2702, 0.2572, 0.7558], ["O", 0.0951, 0.8419, 0.6248], ["O", 0.9296, 0.8665, 0.5014], ["O", 0.9444, 0.9953, 0.3196], ["Hf", 0.0785, 0.2209, 0.704], ["O", 0.8598, 0.8356, 0.6693], ["Hf", 0.3095, 0.3068, 0.493], ["Hf", 0.9289, 0.4687, 0.7348], ["O", 0.263, 0.4768, 0.5948], ["Hf", 0.1069, 0.1694, 0.36], ["O", 0.049, 0.3942, 0.6965], ["Hf", 0.2179, 0.5724, 0.6542], ["Hf", 0.301, 0.001, 0.3308], ["O", 0.1453, 0.8818, 0.7699], ["O", 0.3899, 0.7796, 0.7092], ["Hf", 0.4545, 0.3402, 0.3719], ["Hf", 0.0258, 0.5108, 0.3951], ["O", 0.7192, 0.1128, 0.3028], ["Al", 0.5652, 0.9632, 0.2745], ["O", 0.5436, 0.6309, 0.6288], ["Hf", 0.2305, 0.0809, 0.6238], ["O", 0.335, 0.126, 0.485], ["O", 0.5627, 0.8386, 0.3226], ["O", 0.326, 0.5135, 0.7028], ["O", 0.0585, 0.0312, 0.584], ["O", 0.5303, 0.4109, 0.6611], ["O", 0.0654, 0.543, 0.5918], ["Hf", 0.735, 0.8276, 0.4774], ["Al", 0.4085, 0.4374, 0.6054], ["O", 0.7917, 0.3942, 0.6606], ["O", 0.1158, 0.2516, 0.5257], ["Al", 0.2301, 0.9804, 0.4463], ["O", 0.3384, 0.9797, 0.577], ["Hf", 0.4563, 0.9481, 0.6503], ["Hf", 0.7679, 0.9821, 0.3548], ["O", 0.5109, 0.3815, 0.449], ["O", 0.5514, 0.7593, 0.526], ["O", 0.7791, 0.8781, 0.5727], ["O", 0.7961, 0.3368, 0.4107], ["O", 0.673, 0.3786, 0.5412], ["O", 0.2617, 0.6743, 0.513], ["O", 0.9085, 0.0975, 0.7453], ["Hf", 0.6864, 0.6332, 0.6874], ["Al", 0.5993, 0.7819, 0.5912], ["O", 0.9628, 0.6687, 0.3919], ["Hf", 0.8489, 0.4759, 0.588], ["O", 0.9614, 0.6721, 0.5502], ["O", 0.6423, 0.4129, 0.3223], ["O", 0.7855, 0.6091, 0.617], ["O", 0.1558, 0.8423, 0.4899], ["O", 0.9002, 0.2863, 0.5394], ["O", 0.3197, 0.0057, 0.6817], ["O", 0.2948, 0.4821, 0.479], ["O", 0.4264, 0.9908, 0.2816], ["Al", 0.3942, 0.3933, 0.7133], ["O", 0.7373, 0.6341, 0.4796], ["H", 0.6947, 0.5129, 0.3107], ["H", 0.6398, 0.8646, 0.2092], ["H", 0.8077, 0.6853, 0.259], ["H", 0.0629, 0.3575, 0.3076], ["H", 0.7758, 0.0904, 0.8034], ["H", 0.2097, 0.4215, 0.9047], ["H", 0.6277, 0.971, 0.8237], ["H", 0.1755, 0.7572, 0.8745]]}, "structure_after_r2scan": {"lattice_angstrom": [[11.0, 0.0, 0.0], [-5.5, 9.526, 0.0], [0.0, 0.0, 25.376]], "sites_fractional": [["Mo", 0.2592, 0.7463, 0.0462], ["S", 0.9262, 0.4127, 0.9845], ["S", 0.9256, 0.4126, 0.1077], ["Mo", 0.4254, 0.0789, 0.0461], ["S", 0.0921, 0.7459, 0.9847], ["S", 0.0921, 0.7458, 0.1077], ["Mo", 0.2588, 0.2456, 0.0466], ["S", 0.9254, 0.9125, 0.9846], ["S", 0.9251, 0.9122, 0.1078], ["Mo", 0.4255, 0.5792, 0.0464], ["S", 0.0922, 0.2454, 0.9852], ["S", 0.0919, 0.2457, 0.108], ["Mo", 0.5917, 0.9124, 0.0463], ["S", 0.2592, 0.5797, 0.985], ["S", 0.259, 0.5796, 0.1079], ["Mo", 0.5921, 0.4124, 0.0461], ["S", 0.2587, 0.0793, 0.9848], ["S", 0.2589, 0.0787, 0.1079], ["Mo", 0.7587, 0.7456, 0.0461], ["S", 0.4249, 0.4123, 0.9848], ["S", 0.4258, 0.4125, 0.1079], ["Mo", 0.9254, 0.0789, 0.0463], ["S", 0.5918, 0.7457, 0.9847], ["S", 0.5924, 0.7459, 0.1077], ["Mo", 0.7592, 0.2461, 0.0461], ["S", 0.4256, 0.9126, 0.9845], ["S", 0.4253, 0.9126, 0.1078], ["Mo", 0.9253, 0.5788, 0.0461], ["S", 0.5922, 0.2458, 0.9846], ["S", 0.5923, 0.2457, 0.1077], ["Mo", 0.092, 0.9126, 0.0463], ["S", 0.7587, 0.5789, 0.9846], ["S", 0.7587, 0.579, 0.1077], ["Mo", 0.0923, 0.4126, 0.0463], ["S", 0.7588, 0.079, 0.9846], ["S", 0.759, 0.0794, 0.1075], ["O", 0.503, 0.1686, 0.375], ["O", 0.0918, 0.0178, 0.7], ["O", 0.4844, 0.7106, 0.4327], ["Hf", 0.8108, 0.187, 0.4586], ["O", 0.7909, 0.0158, 0.4978], ["Hf", 0.1622, 0.7468, 0.5631], ["O", 0.2204, 0.7246, 0.8592], ["Al", 0.379, 0.6432, 0.4895], ["Hf", 0.3993, 0.6457, 0.3637], ["O", 0.6528, 0.0555, 0.8222], ["O", 0.3903, 0.9807, 0.7861], ["Hf", 0.9101, 0.0949, 0.5645], ["O", 0.6422, 0.0225, 0.4097], ["O", 0.092, 0.659, 0.7038], ["O", 0.3366, 0.2212, 0.5752], ["Hf", 0.8905, 0.7936, 0.5877], ["Hf", 0.2731, 0.0659, 0.7521], ["Al", 0.5035, 0.0528, 0.4241], ["Hf", 0.7122, 0.2741, 0.3386], ["Al", 0.5786, 0.1213, 0.7667], ["O", 0.5292, 0.1457, 0.6245], ["O", 0.7647, 0.8193, 0.4026], ["Hf", 0.737, 0.9618, 0.6948], ["Hf", 0.0906, 0.4304, 0.5215], ["O", 0.8298, 0.6028, 0.7285], ["Hf", 0.933, 0.7999, 0.3456], ["O", 0.9741, 0.5294, 0.4796], ["O", 0.0912, 0.9568, 0.3998], ["Al", 0.1815, 0.5486, 0.8396], ["O", 0.7461, 0.2858, 0.7685], ["O", 0.9022, 0.1214, 0.3989], ["O", 0.616, 0.7681, 0.7256], ["O", 0.2457, 0.2592, 0.6586], ["O", 0.7721, 0.6653, 0.3], ["O", 0.5667, 0.1069, 0.4889], ["O", 0.5941, 0.9072, 0.6286], ["O", 0.0134, 0.3467, 0.4471], ["O", 0.5997, 0.0299, 0.7123], ["O", 0.3241, 0.9302, 0.4089], ["O", 0.2748, 0.1632, 0.3284], ["Al", 0.5892, 0.4553, 0.5055], ["O", 0.3, 0.7399, 0.6171], ["Hf", 0.9272, 0.6832, 0.472], ["O", 0.9103, 0.4107, 0.3274], ["O", 0.1382, 0.4045, 0.8766], ["O", 0.0549, 0.5388, 0.7937], ["O", 0.9037, 0.1122, 0.6456], ["Hf", 0.24, 0.7606, 0.772], ["O", 0.2041, 0.5973, 0.3774], ["O", 0.5096, 0.52, 0.7488], ["O", 0.1036, 0.3052, 0.3207], ["O", 0.2359, 0.2484, 0.418], ["O", 0.5808, 0.9087, 0.2136], ["O", 0.455, 0.4541, 0.5416], ["O", 0.4309, 0.4915, 0.3511], ["Al", 0.5799, 0.278, 0.673], ["Hf", 0.4665, 0.1451, 0.5461], ["Al", 0.4348, 0.6424, 0.7438], ["O", 0.3356, 0.639, 0.8], ["O", 0.0993, 0.8439, 0.3055], ["Hf", 0.002, 0.7888, 0.7046], ["O", 0.4906, 0.2083, 0.7341], ["O", 0.2446, 0.2369, 0.759], ["O", 0.0705, 0.8214, 0.6271], ["O", 0.907, 0.8482, 0.5042], ["O", 0.9228, 0.9767, 0.3223], ["Hf", 0.0527, 0.2003, 0.7062], ["O", 0.8343, 0.8163, 0.6722], ["Hf", 0.2852, 0.2878, 0.4958], ["Hf", 0.9021, 0.4484, 0.7372], ["O", 0.2373, 0.4545, 0.5975], ["Hf", 0.0843, 0.1509, 0.363], ["O", 0.0239, 0.3744, 0.6993], ["Hf", 0.1926, 0.5506, 0.6566], ["Hf", 0.2817, 0.9842, 0.3334], ["O", 0.1193, 0.8606, 0.7721], ["O", 0.3653, 0.7597, 0.7127], ["Hf", 0.4316, 0.3217, 0.3747], ["Hf", 0.0013, 0.4906, 0.3975], ["O", 0.6992, 0.0956, 0.3056], ["Al", 0.5479, 0.9482, 0.2755], ["O", 0.52, 0.6121, 0.6309], ["Hf", 0.2059, 0.0604, 0.6262], ["O", 0.3119, 0.1064, 0.4876], ["O", 0.5407, 0.8195, 0.323], ["O", 0.302, 0.4928, 0.7047], ["O", 0.0341, 0.0114, 0.5868], ["O", 0.5075, 0.3925, 0.6638], ["O", 0.0409, 0.5237, 0.5947], ["Hf", 0.712, 0.8088, 0.4797], ["Al", 0.3854, 0.4182, 0.608], ["O", 0.7672, 0.3741, 0.663], ["O", 0.092, 0.2312, 0.528], ["Al", 0.207, 0.9607, 0.4489], ["O", 0.3142, 0.9593, 0.5798], ["Hf", 0.4315, 0.9273, 0.6537], ["Hf", 0.7454, 0.9631, 0.3572], ["O", 0.4889, 0.3633, 0.4515], ["O", 0.5273, 0.7398, 0.5276], ["O", 0.7543, 0.8591, 0.5752], ["O", 0.772, 0.3159, 0.413], ["O", 0.6487, 0.3589, 0.544], ["O", 0.2387, 0.6549, 0.516], ["O", 0.8853, 0.0767, 0.7479], ["Hf", 0.6616, 0.6139, 0.6905], ["Al", 0.5744, 0.7628, 0.5932], ["O", 0.9395, 0.65, 0.3943], ["Hf", 0.8248, 0.4574, 0.5905], ["O", 0.9368, 0.653, 0.5527], ["O", 0.6201, 0.3958, 0.3256], ["O", 0.7626, 0.5907, 0.62], ["O", 0.132, 0.8227, 0.4927], ["O", 0.8773, 0.2668, 0.5419], ["O", 0.2942, 0.9849, 0.6843], ["O", 0.2719, 0.4635, 0.4816], ["O", 0.4057, 0.9705, 0.2844], ["Al", 0.3694, 0.3717, 0.7161], ["O", 0.7144, 0.6161, 0.4838], ["H", 0.6722, 0.4957, 0.3137], ["H", 0.6747, 0.958, 0.2001], ["H", 0.7484, 0.6801, 0.2651], ["H", 0.044, 0.3411, 0.3088], ["H", 0.7495, 0.0808, 0.814], ["H", 0.2028, 0.3731, 0.8851], ["H", 0.6005, 0.9584, 0.8331], ["H", 0.1524, 0.7391, 0.8779]]}, "definitions": "The barrier for holes is the channel's valence edge less the insulator's, and that for electrons is the insulator's conduction edge less the channel's. By our own rule, the glass's valence edge passes over one filled level for every 20 anions, which in oxides usually puts it 0.2 to 0.7 eV under the highest, and with nitrogen can put it further. Its conduction edge passes over up to as many empty levels that are spread over fewer than ten atoms.", "run_times": ["r²SCAN and HSE06 on the channel in our DFT code, 2 runs (3 to 12 atoms): 8 to 30 s each on 16 vCPUs (AMD EPYC, Intel Xeon).", "melt, quench and vibrations of the glass with PET-MAD, 6 runs (114 atoms): 2,317 to 2,909 s each on 4 vCPUs (AMD EPYC).", "r²SCAN relaxation of the glass in our DFT code, 6 runs (114 atoms): 196 to 564 s each on 16 vCPUs (AMD EPYC, Intel Xeon).", "levels of the glass in our DFT code, once with HSE06 and twice with dielectric-dependent PBE0, 6 runs (114 atoms): 466 to 752 s each on 16 vCPUs (AMD EPYC).", "melt and quench of the film with PET-MAD, 16 runs (126 atoms): 945 to 2,497 s each on 4 vCPUs (AMD EPYC, Intel Xeon).", "relaxation of the sheet on the film with PET-MAD and D3, 16 runs (162 atoms): 515 to 1,182 s each on 4 vCPUs (AMD EPYC).", "r²SCAN+rVV10 relaxation of the stack in our DFT code, 16 runs (162 atoms): 81 to 171 s each on 16 vCPUs (AMD EPYC, Intel Xeon)."]}